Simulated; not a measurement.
{"formula": "CeSe2Cl2", "space_group": "C2/m", "property": "effective masses", "method": {"name": "r²SCAN+rVV10 without spin–orbit coupling or phonons, as the bare bands' conductivity masses, averaged over each edge's carriers at 300 K", "program": "The DFT code and BoltzTraP2 26.3.1"}, "notes": ["The layers lie in the ab plane.", "A carrier's mass is the harmonic mean over directions.", "The distance to the next band is the least at one k-point, among the states within 0.1 eV of the edge.", "A density-of-states mass gives the effective density of states at 300 K, and can lie under the conductivity mass where a band isn't parabolic.", "Values are capped at 50 mₑ. A heavier mass is only rough, and the interpolation's noise can make it far too light.", "Coordinates of k are in the reciprocal axes of the conventional cell."], "caution": "Some of these results are doubtful; see the notes after them.", "structure": {"cell": {"a": 6.86, "b": 13.183, "c": 6.798, "beta": 113.23}, "sites": [["Ce", "4g", 0, 0.1519, 0], ["Se", "4i", 0.1482, 0, 0.3474], ["Se", "4i", 0.3431, 0, 0.1369], ["Cl", "8j", 0.2795, 0.2918, 0.2497]], "relaxed_in": "r²SCAN+rVV10", "starting_structure": "a calculated one from the Alexandria database"}, "values": {"electron_mass_mₑ": "over 50", "electron_masses_by_direction_mₑ": {"along b": "over 50", "at 8° from the normal to the bc plane": "over 50", "at 8° from c": "over 50"}, "electron_mass_within_layers_mₑ": "over 50", "electron_density_of_states_mass_mₑ": 28, "effective_density_of_conduction_states_at_300_K_per_cm3": 3.7e+21, "conduction_bottom_at": "near k = (0.57, 0, −0.43)", "distance_to_the_next_conduction_band_eV": 0.05, "hole_mass_mₑ": 2.4, "hole_masses_by_direction_mₑ": {"along [101]": 0.89, "along [10−1]": 8.2, "along b": "over 50"}, "hole_mass_within_layers_mₑ": 4.6, "hole_density_of_states_mass_mₑ": 8.1, "effective_density_of_valence_states_at_300_K_per_cm3": 5.8e+20, "valence_top_at": "near k = (0.21, 0, −0.2)", "distance_to_the_next_valence_band_eV": 0.56}, "ground_state": {"method": "r²SCAN+rVV10", "program": "dft", "energy_above_hull_meV_per_atom": 97, "magnetic_order": "none"}, "notes_on_the_results": {"notes": ["Electrons, whose edge lies at a point near k = (0.57, 0, −0.43): 62 mₑ along b, 73 at 8° from the normal to the bc plane and 230 at 8° from c, with a harmonic mean of 88. Within the layers the mass runs from 62 mₑ along b to 77 along a, with a harmonic mean of 68. Their density-of-states mass, with all bands and valleys, is 27.8 mₑ. At the edge's own wavevector, the next band lies 0.09 eV higher. Among the states within 0.1 eV of the edge, that vertical distance falls to about 0.05 eV.", "Holes, whose edge lies at a point near k = (0.21, 0, −0.2): 0.89 mₑ along [101], 8.15 along [10−1] and 480 along b, with a harmonic mean of 2.42. Within the layers the mass runs from 2.32 mₑ along a to 480 along b, with a harmonic mean of 4.61, or 4.43 with the heavier counted as 50. Their density-of-states mass, with all bands and valleys, is 8.09 mₑ. At the edge's own wavevector, the next band lies 0.73 eV lower. Among the states within 0.1 eV of the edge, that vertical distance falls to about 0.56 eV.", "HSE06 puts the conduction bottom at zone-boundary point k = (0, 1, 0.5), so the electrons' masses may differ from these.", "The gap of these bands, 0.45 eV, is well under HSE06's with spin–orbit coupling, 1.18, so their edges may be other states than the real ones, or have other shapes.", "The conduction band may be cerium's 4f, which r²SCAN misplaces.", "The remaining notes are on the crystal's structure and ground state.", "In r²SCAN+rVV10, a gap as narrow as this crystal's is often half the real one, or less."], "on_the_method": {"known_error": "We have no test on bands as narrow as its electrons', whose masses depend strongly on the functional, and whose real carriers often hop as small polarons."}}, "run_times": {"this_property": ["r²SCAN+rVV10 single point with band energies, 5 runs (10 atoms, 80 k-points): from 13 s (bands at 63 k-points) to 27 s (bands at 320 k-points) on 16 vCPUs (Intel Xeon), summing to 94 s.", "r²SCAN+rVV10 single point with band energies (10 atoms, 80 k-points, bands at 2 k-points): 17 s on 4 vCPUs (Intel Xeon).", "BoltzTraP2, band interpolation and Boltzmann transport (10 atoms, 15 bands, 573 irreducible k-points): 9 s on 4 vCPUs (AMD EPYC).", "Together these used 27 vCPU-minutes."]}}